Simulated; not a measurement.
{"formula": "MgF2", "space_group": "I4_1/amd", "property": "dielectric response", "method": {"name": "r²SCAN perturbation theory, at 0 K", "program": "dft", "known_error": "In our tests against measurements, in r²SCAN, electronic permittivities of main-group and closed-shell compounds were typically 4% too high (65 crystals), and static ones under 20 were 4% off (85, mostly measured at room temperature)."}, "notes": ["The indices and the reflectance, at normal incidence, hold well below the gap and above the vibrations, and the polarisability is by Clausius and Mossotti's relation. A single permittivity is a mean over directions, and the single index and the reflectance follow from the mean electronic permittivity. The principal indices are listed lowest first, and the birefringence is their spread.", "Tensors have x along a and y in the plane of a and b, and a Born tensor is that of the atom at its site's listed position, with a row for each direction of the field.", "The listed frequencies are harmonic, at Γ and transverse, with each degenerate set given once. Stability away from Γ wasn't calculated.", "The remaining notes are on the crystal's structure and ground state.", "The gap of a halide in r²SCAN is typically 25 to 35% too narrow, by our tests."], "values": {"static_permittivity": 4.36, "electronic_permittivity": 1.86, "ionic_permittivity": 2.5, "refractive_index": 1.36, "principal_refractive_indices": [1.361, 1.361, 1.37], "birefringence": 0.009, "reflectance_below_the_gap": 0.024, "electronic_polarisability_Å3_per_formula_unit": 1.91, "static_permittivity_tensor": [[4.31, 0, 0], [0, 4.31, 0], [0, 0, 4.47]], "electronic_permittivity_tensor": [[1.85, 0, 0], [0, 1.85, 0], [0, 0, 1.88]], "born_charges_e": [{"site": "Mg", "mean": 1.97, "tensor": [[1.95, 0, 0], [0, 1.95, 0], [0, 0, 2.0]]}, {"site": "F", "mean": -0.98, "tensor": [[-0.73, 0, 0], [0, -1.22, 0], [0, 0, -1.0]]}], "infrared_active_frequencies_cm-1": [254, 377, 473], "permittivity_that_each_adds": [0.79, 0.86, 0.85], "other_optical_frequencies_cm-1": [152, 261, 318, 333, 385, 424, 531], "highest_polar_longitudinal_frequency_cm-1": 632}, "measured": ["Measured on MgF2 (rutile, P42/mnm): electronic permittivity 1.9.", "Measured on MgF2 (rutile, P42/mnm): electronic permittivity 1.91.", "Measured on MgF2 (rutile, P42/mnm): highest zone-centre phonon 511.2 cm⁻¹ (single crystal, 300 K, Raman spectroscopy).", "Measured on MgF2 (P42/mnm): highest zone-centre phonon 515 cm⁻¹ (polarized Raman scattering at room temperature).", "Measured on MgF2 (P42/mnm): refractive index 1.38 (approximate).", "Measured on MgF2 (P42/mnm): refractive index 1.384 (middle of the visible).", "Measured on MgF2 (tetragonal, P42/mnm): refractive index 1.38 (anisotropic).", "Measured on MgF2 (P42/mnm): size of the birefringence 0.012 (single crystal, at 589.3 nm).", "Measured on MgF2 (P42/mnm): size of the birefringence 0.012 (single crystal, green light, optically positive).", "Measured on MgF2 (phase not stated): static permittivity 5.5 (radar frequency).", "Measured on MgF2 (P42/mnm): static permittivity 5.1.", "Measured on MgF2 (P42/mnm): static permittivity 5.1 (ceramic, hot-pressed)."], "structure": {"origin_choice": 2, "cell": {"a": 3.879, "c": 9.546}, "sites": [["Mg", "4a", 0, 0.75, 0.125], ["F", "8e", 0, 0.25, 0.0861]], "relaxed_in": "r²SCAN", "starting_structure": "a calculated one from the Alexandria database"}, "ground_state": {"method": "r²SCAN", "program": "dft", "energy_above_hull_meV_per_atom": 41, "magnetic_order": "none"}, "notes_on_the_results": {"notes": ["Of the 2.50 that the ions add to the mean permittivity, 0.86 comes from the vibration at 377 cm⁻¹ (kinetic energy 61% Mg and 39% F), 0.85 from that at 473 cm⁻¹ (60% F and 40% Mg) and 0.79 from that at 254 cm⁻¹ (79% F and 21% Mg). The polar vibrations' mean frequency, weighted by what each adds and taken over inverse squares, is 337 cm⁻¹.", "The lowest optical vibration's kinetic energy is 95% F, and the highest one's 79% F and 21% Mg.", "The structure's symmetry forbids piezoelectricity.", "The remaining notes are on the crystal's structure and ground state.", "The crystal lies 41 meV per atom above another structure of this formula, one from the Materials Project in space group P4_2/mnm."]}, "run_times": {"this_property": ["r²SCAN DFPT Γ-point phonons, permittivity and Born charges with their ground state (6 atoms, 147 k-points, further k-points of its own for the field's response): 39 s on 4 vCPUs (Intel Xeon)."]}}